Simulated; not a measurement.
{"step": "Al(dmap)Cl* → Al(dmap)* + Cl*", "abbreviations": {"dmap": "1-dimethylamino-2-propoxide, C5H12NO"}, "face": "NiAl(100)", "about": "Part of a network of reactions for the thermal atomic layer deposition of NiAl on itself. The slab was cut from the crystal at rev-vdW-DF2's lattice (a = 2.881 Å), and is 8.6 Å thick, with its lowest 57% of atoms held and Al outermost. In rev-vdW-DF2 its surface energy is 26% above that of the lowest face that was tried, (110), at chemical potentials midway between those of the film's equilibria with its two neighbouring solids. In rev-vdW-DF2's tests of this slab with Cl, CO and an adatom, a finer k-mesh than the energies' moved an energy of adsorption by up to 0.02 eV (1.4%), a wider cell (where the site was the same) by 0.007 eV (0.4%), and more held layers by 0.03 eV (1.9%), where the percentages are of those energies' mean size.", "method": "Plane-wave PAW DFT in our DFT code. rev-vdW-DF2 made the structures and vibrations, from starts that learned potentials proposed, and r²SCAN+rVV10, optB88-vdW and RPBE are single points on those structures. optB88-vdW is close kin to rev-vdW-DF2, so their agreement shows little, and RPBE has no dispersion, so it binds large fragments too weakly. A star marks what is adsorbed. Each fragment is alone in its cell on a clean face, where a film that grows is crowded and rough. Energies are electronic, with no zero-point energy unless they say so. The slab is Al48Ni36, with its lowest 48 atoms held, in a cell of 1.00 nm² by 27.5 Å, with a dipole correction. Its k-mesh is 2×2 shifted for structures and 3×3 shifted for energies, which are extrapolated from a Gaussian smearing of 0.2 eV. Each energy had a search for lower electronic states. rev-vdW-DF2's also tested for a magnet, and the other methods have spin only where it found one. Wavenumbers are with the slab held still, so by the reduced mass the stretch of a bond to one of its atoms is too low, by up to about half where that atom is much the lighter. Reactants and products are each at their lowest found, and apart, from runs that aren't among those timed here. Atoms count as bonded within 1.22 times the sum of their covalent radii plus 0.1 Å, and hollows of different stacking aren't told apart.", "search": "The learned potential PET-MAD began 18 scans and 40 guesses with the bonds half made, and refined the lowest, which it also tried at 24 other places. Another learned potential climbed from 32 copies of the lowest tops. DFT tried 3 of the lowest paths, and a lower one may exist. Moves between sites and conformers are taken to be faster than the step. One calculator jumped between all these structures, which is the likely cause of any warning on its trajectory's energy.", "known_errors": ["Against 15 barriers of small molecules on Ru, Rh, Ir and NiAl, derived from measurements (three are those of functionals that match molecular beams, one of them RPBE), the mean absolute error was 0.41 eV (46% of the mean size) in rev-vdW-DF2, 0.50 (55%) in r²SCAN+rVV10, 0.35 (39%) in optB88-vdW and 0.16 (18%) in RPBE. On average rev-vdW-DF2 put the 7 from the gas 0.56 eV (77%) too low, the 5 splittings on the surface 0.29 eV (31%) too low and the 3 recombinations 0.28 eV (22%) too high. In rev-vdW-DF2, 29 differences between them of over 0.2 eV (0.87 on average) were 58% off, and 86% had the right sign. So rev-vdW-DF2 missed our pass mark (0.2 eV and 25%, with differences under 50% off and 85% right in sign). RPBE met it. Trends between faces are barely tested. No measured case had a halogen, a precursor or a large ligand, or was on Mo or a silicide.", "In all 26 whole reactions that were checked against tabulated enthalpies (of metal halides, carbonyls and RuO₄), all four methods put the way from the gaseous precursor to the film too far uphill, by a mean 1.6 to 1.9 eV a molecule (47% to 57% of the mean size). Their spread doesn't show this error, and how it's shared among the steps is unknown.", "A random 162 steps were searched again on PET-MAD alone, about three times as hard and from another seed. In rev-vdW-DF2 its top was over 0.1 eV lower (about 14% of a typical barrier) in 24, and that much higher in 11. Only 10 of the lower ones were converged saddles that lead to the products, and those were at most 0.5 eV lower.", "As a test of the program alone, VASP made r²SCAN+rVV10 single points on the same structures for 1099 steps of smaller fragments without spin. Its barriers differed from our DFT code's by a mean 0.004 eV (0.6% of their mean size), and by at most 0.03."], "outcome": "The top is a saddle that was converged on DFT's forces, with a negative curvature along its mode. DFT relaxations from its two sides gave the structures before and after it. Those could stop at 0.05 eV/Å, so either may be a shelf and no true minimum.", "top_above_the_reactants_eV": {"rev-vdW-DF2": 0.12, "r²SCAN+rVV10": 0.14, "optB88-vdW": 0.11, "RPBE": 0.06, "range": "0.08 eV, 74% of their mean size (0.03 eV without RPBE)"}, "reaction_energy_eV": {"rev-vdW-DF2": -0.16, "r²SCAN+rVV10": -0.2, "optB88-vdW": -0.13, "RPBE": -0.29, "range": "0.16 eV, 82% of their mean size (0.07 eV without RPBE)", "signs": "agree"}, "rates": {"about": "By transition-state theory, at kT/h over the highest in free energy of the top and the two sides, with no tunnelling, diffusion or count of equivalent paths. Where two fragments meet, a constant is per site, and is to be multiplied by both coverages. The adsorbate's atoms vibrate harmonically on a rigid slab, with imaginary modes and those under 50 cm⁻¹ raised to that, which understates the entropy of what is loosely bound.", "°C": [200, 300, 400], "forward": {"rev-vdW-DF2_zero_point_change_to_the_top_eV": -0.01, "rev-vdW-DF2_prefactor_over_the_top_at_300_°C_per_s": "4.7e+12", "log10_rate_constant_per_s": {"rev-vdW-DF2": [11.6, 11.8, 11.9], "r²SCAN+rVV10": [11.3, 11.5, 11.7], "optB88-vdW": [11.7, 11.8, 12.0], "RPBE": [12.1, 12.3, 12.3], "range": [0.8, 0.8, 0.6], "range_without_RPBE": [0.4, 0.3, 0.3]}}, "backward": {"rev-vdW-DF2_zero_point_change_to_the_top_eV": 0.0, "rev-vdW-DF2_prefactor_over_the_top_at_300_°C_per_s": "2.5e+12", "log10_rate_constant_per_s": {"rev-vdW-DF2": [9.5, 10.0, 10.4], "r²SCAN+rVV10": [8.8, 9.4, 9.9], "optB88-vdW": [9.8, 10.3, 10.6], "RPBE": [8.7, 9.3, 9.8], "range": [1.1, 1.0, 0.8], "range_without_RPBE": [1.0, 0.9, 0.7]}}}, "in_rev-vdW-DF2": {"apart": {"Al(dmap)Cl*": "Al to 4 Al; O to 1 Al; Cl to 1 Al", "Al(dmap)*": "Al to 4 Al; O to 1 Al", "Cl*": "Cl to 2 Al"}, "along_the_path": {"before": {"eV_against_the_top_on_the_structures_mesh": -0.14, "parting_Al1–Cl21_Å": 2.5, "bonded": "Al to 4 Al; O to 1 Al; Cl to 1 Al"}, "top": {"eV_against_the_top_on_the_structures_mesh": 0.0, "parting_Al1–Cl21_Å": 3.56, "bonded": "Al to 4 Al; O to 1 Al; Cl to 2 Al"}, "after": {"eV_against_the_top_on_the_structures_mesh": -0.37, "parting_Al1–Cl21_Å": 4.59, "bonded": "Al to 4 Al; O to 1 Al; Cl to 1 Al"}}, "at_the_top": {"bonds_to_the_slab_Å": {"Al1–Al(s)": [2.48, 2.54, 2.96, 3.15], "O8–Al(s)": [1.91], "Cl21–Al(s)": [2.39, 2.7]}, "own_bonds_Å": {"C2–C6": 1.52, "Al1–O8": 1.91, "C6–O8": 1.44, "C6–C9": 1.53, "Al1–N12": 2.08, "C9–N12": 1.49, "N12–C13": 1.49, "N12–C17": 1.48}, "bader_charge_e": "not given, as its basins were doubtful", "work_function_eV": {"clean": 4.22, "with_it": 2.46}, "largest_move_of_a_slab_atom_Å": 0.22, "wavenumbers_cm-1": "47i 46 48 72 96 106 144 154 159 176 194 241 245 249 262 293 299 359 402 409 477 490 518 579 814 843 901 920 983 1002 1049 1070 1082 1112 1165 1174 1231 1262 1291 1318 1353 1359 1394 1413 1425 1427 1431 1438 1443 1450 1453 2875 2914 2917 2922 2928 2987 2994 3007 3009 3011 3040 3042", "structure_Å": "Al1 0.00 0.00 1.79; C2 3.23 2.10 3.39; H3 3.66 2.06 4.40; H4 4.06 2.06 2.67; H5 2.71 3.07 3.26; C6 2.28 0.95 3.18; H7 2.83 -0.01 3.22; O8 1.62 1.02 1.89; C9 1.14 0.97 4.20; H10 1.52 0.80 5.23; H11 0.67 1.96 4.16; N12 0.11 -0.04 3.86; C13 0.52 -1.40 4.28; H14 -0.23 -2.13 3.94; H15 0.61 -1.45 5.38; H16 1.48 -1.67 3.82; C17 -1.20 0.30 4.48; H18 -1.95 -0.44 4.16; H19 -1.12 0.30 5.58; H20 -1.52 1.29 4.13; Cl21 -1.10 3.37 2.09; Al(s) -0.28 2.57 -0.01; Al(s) 2.22 0.97 0.08; Al(s) -1.87 0.19 0.07; Al(s) 0.67 -1.62 0.04; Al(s) -2.58 4.14 -0.04"}}, "run_times": ["a search for a fragment's poses with the learned potential PET-MAD (105 atoms): 559 s on 16 vCPUs (AMD EPYC).", "a search for a step's saddles with the learned potential PET-MAD (105 atoms): 1,372 s on 16 vCPUs (AMD EPYC).", "rev-vdW-DF2 search for a saddle and its ends in our DFT code, with the learned potential PET-MAD choosing the steps (105 atoms): 641 s on 16 vCPUs (AMD EPYC).", "rev-vdW-DF2 relaxation of a slab in our DFT code (84 atoms): 53 s on 16 vCPUs (Intel Xeon).", "rev-vdW-DF2 single point on a slab in our DFT code, with a search for lower electronic states, 3 runs (84 to 105 atoms): 37 to 412 s each on 16 vCPUs (AMD EPYC, Intel Xeon).", "r²SCAN+rVV10 single point on a slab in our DFT code, with a search for lower electronic states, 2 runs (84 to 105 atoms): 130 to 315 s each on 16 vCPUs (AMD EPYC, Intel Xeon).", "optB88-vdW single point on a slab in our DFT code, with a search for lower electronic states, 2 runs (84 to 105 atoms): 73 to 99 s each on 16 vCPUs (Intel Xeon).", "RPBE single point on a slab in our DFT code, with a search for lower electronic states, 2 runs (84 to 105 atoms): 44 to 50 s each on 16 vCPUs (AMD EPYC, Intel Xeon).", "searches for saddles and their ends with a learned potential, and not DFT (105 atoms): 18 s on one shared H100.", "rev-vdW-DF2 force constants of an adsorbate by finite differences in our DFT code, 4 runs (105 atoms): 553 to 1,444 s each on 16 vCPUs (AMD EPYC, Intel Xeon)."]}